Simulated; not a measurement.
{"formula": "HfZr4N5", "space_group": "I4/m", "property": "surface energy and work function", "of": {"face": "(3 1 0)", "termination": "HfZr4N5, with HfZr4N5 at 2.29 Å beneath it as cut"}, "method": {"name": "r²SCAN on a slab", "program": "dft", "known_error": "In our r²SCAN tests, work functions were 0.2 eV too low on average and up to 0.7 (37 faces of 16 crystals), and five elements' mean surface energies within 21% of measurement; compounds' are untested."}, "notes": ["The surface stress is rough: in our test on one face of a metal, it went from 0.8 to 1.9 N/m with the mesh and the thickness.", "The cut breaks 23.0 Zr–Zr (3.23 to 3.25 Å), 15.3 Hf–Zr (3.23 to 3.25 Å), 15.3 Zr–N (2.28 to 2.32 Å) and 3.8 Hf–N (2.25 Å) bonds per nm², for the two new faces together.", "The slab is bare and stoichiometric. A learned potential (PET-OMat) chose its cut and starting positions, from which r²SCAN relaxed it. A reconstruction may have been missed, and no other thickness was tried.", "The values leave out spin–orbit coupling."], "values": {"surface_energy_J_per_m2": 1.58, "work_function_eV": 2.15, "tensile_surface_stress_averaged_over_directions_N_per_m": 4.1, "outer_atoms_move_out_from_slab_middle_A": {"N": 0.07, "Zr": -0.12, "Hf": -0.13}}, "structure": {"cell": {"a": 7.237, "c": 4.569}, "sites": [["Hf", "2a", 0, 0, 0], ["Zr", "8h", 0.2002, 0.4019, 0], ["N", "2b", 0, 0, 0.5], ["N", "8h", 0.0984, 0.7056, 0]], "relaxed_in": "r²SCAN", "starting_structure": "a calculated one from the Alexandria database", "slab": {"atoms": 50, "thickness_A": 11.4, "surface_cell": {"a": 4.57, "b": 11.67, "gamma": 78.7}}}, "ground_state": {"method": "r²SCAN", "program": "dft", "energy_above_hull_meV_per_atom": 30, "magnetic_order": "none"}, "run_times": {"this_property": ["The learned potential PET-OMat, first guess at the structure, which DFT may not use (10 atoms): 9 s on 4 vCPUs (AMD EPYC).", "The learned potential PET-OMat, screening and relaxations of candidate slabs, 4 runs (at most 112 atoms): from 21 s (1 face) to 3.0 min (14 faces) on 16 vCPUs, summing to 4.9 min.", "r²SCAN relaxation in a fixed cell (50 atoms, 32 k-points, cell with vacuum, 7 steps): 83 s on 16 vCPUs (AMD EPYC).", "r²SCAN relaxation in a fixed cell (30 atoms, 40 k-points, cell with vacuum, 8 steps): 3.0 min on 4 vCPUs (Intel Xeon Platinum 8488C).", "r²SCAN single point, 5 runs: from 72 s (10 atoms, 1,872 k-points) to 3.6 min (10 atoms, 1,728 k-points) on 4 vCPUs, summing to 11 min.", "r²SCAN relaxation in a fixed cell (30 atoms, 64 k-points, cell with vacuum, 6 steps): 34 s on 16 vCPUs (AMD EPYC).", "r²SCAN single point (30 atoms, 144 k-points, cell with vacuum): 36 s on 16 vCPUs (AMD EPYC).", "Together these used 2.9 vCPU-hours.", "These runs were for 3 cuts of its faces together."]}}